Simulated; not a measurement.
{"formula": "Na6HgF12", "space_group": "R-3", "property": "plasma frequency and Fermi velocity", "method": {"name": "r²SCAN", "program": "The DFT code and BoltzTraP2 26.3.1", "known_error": "In our tests on 28 metals, its plasma frequencies missed the measured ones by 13% in the median and were mostly too high, most of all in the magnets Fe and FeSn, at 1.7 and 2.6 times the measured."}, "notes": ["BoltzTraP2 interpolated the bands from 426 irreducible k-points. The sums over the Fermi surface are at 300 K, without spin–orbit coupling. The plasma frequency is Drude's, unscreened. All electrons are taken to have one mean free path λ, which isn't calculated. Correlations that make electrons heavier are left out.", "These are the figures of the magnetic order that is given, and can change much with that order.", "The remaining notes are on the crystal's structure and ground state.", "Without a U, r²SCAN can turn an insulating oxide or halide with moments into a metal.", "r²SCAN can give a metal moments that are too large, or that the real one lacks, and can choose the wrong order."], "caution": "The crystal's structure or ground state is in some doubt; see the notes after the results.", "values": {"plasma_frequency_eV": 0.44, "rms_fermi_velocity_1e5_m_per_s": 0.46, "resistivity_times_mean_free_path_1e-16_ohm_m2": 123, "lowest_plasma_frequency_eV": 0.44, "highest_plasma_frequency_eV": 0.45, "resistivity_times_mean_free_path_along_best_axis_1e-16_ohm_m2": 119, "resistivity_times_mean_free_path_along_worst_axis_1e-16_ohm_m2": 125, "spin_polarisation_of_current_percent": -100}, "structure": {"cell": {"a": 9.899, "c": 9.313}, "sites": [["Na", "18f", 0.0596, 0.2599, 0.6445], ["Hg", "3a", 0, 0, 0], ["F", "18f", 0.0523, 0.2023, 0.8889], ["F", "18f", 0.0583, 0.2383, 0.3959]], "relaxed_in": "r²SCAN", "starting_structure": "a calculated one from the Alexandria database"}, "ground_state": {"method": "r²SCAN", "program": "dft", "energy_above_hull_meV_per_atom": 51, "magnetic_order": "ferromagnetic"}, "notes_on_the_results": {"notes": ["The plasma frequency is 0.44 eV in the ab plane and 0.45 along c, with a root mean square of 0.44.", "The resistivity times λ is 125 × 10⁻¹⁶ Ω m² in the ab plane and 119 along c, with a harmonic mean of 123.", "The mean plasma frequency is 0.00 eV for the majority spin and 0.44 eV for the minority spin, which add in squares. In these sums the two spins have 0.00 and 0.49 states per eV and atom. With one relaxation time, the current's spin polarisation is 100%, in favour of the minority spin.", "The remaining notes are on the crystal's structure and ground state.", "The Hg ions lie on a symmetry axis and, by a rough count from the net moment, may have their d level partly filled. Uniform strains that split it led to no clearly lower state, but no run started from a Jahn–Teller distortion that alternates from ion to ion. So r²SCAN could have missed a gap that needs such a distortion, or an order of the orbitals or charges.", "The ground state's Fermi level lies about 0.2 eV above a gap of about 0.7 eV, with 1 electron between them for every 19 atoms."]}, "run_times": {"this_property": ["r²SCAN single point with band energies, 5 runs (19 atoms, 325 k-points, spin-polarised): from 46 s (bands at 60 k-points) to 72 s (bands at 426 k-points) on 16 vCPUs (Intel Xeon), summing to 4.9 min.", "BoltzTraP2, band interpolation and Boltzmann transport, 3 runs (19 atoms, 5 bands): from 3 s (60 irreducible k-points) to 4 s (172 irreducible k-points) on 4 vCPUs (AMD EPYC), summing to 10 s.", "Together these used 79 vCPU-minutes."]}}